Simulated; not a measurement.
{"material": "amorphous Zr₃₄W₂₄Cu₂₃Si₁₉", "family": "amorphous metals", "design": {"base": "Zr", "second": "Si", "second_percent": 19, "third": "Cu", "third_percent": 23, "fourth": "W", "fourth_percent": 24}, "nominal_atomic_percent": {"Cu": 23.0, "Si": 19.0, "W": 24.0, "Zr": 34.0}, "method": "One cell of this glass, which learned potentials quenched from the melt and DFT then relaxed. One cell's values scatter about the glass's. So fast a quench leaves more disorder than a real glass has, and the composition may really crystallise or unmix. VASP then calculated the cells in r²SCAN at one k-point, without spin. A cell counts as relaxed if no force is over 0.15 eV/Å. For the moduli, our DFT code relaxed the atoms of this cell further, to a tolerance of 0.01 eV/Å, in r²SCAN at one k-point, at VASP's volume and with spin treated as in VASP. No atom moved by more than 0.02 Å. Our DFT code then relaxed the atoms again under each of six strains, at ±1%. A cell gives no moduli if an atom then moves by over 0.15 Å. One k-point is coarse for a metal, so a finer mesh could move the moduli either way. The moduli are Voigt's averages, an upper bound. Neighbours are counted within the mean of their solid-angle shells, and their means are over the atoms. The mean bond length averages each kind of bond's median. The formation energy is from the elements' crystals and molecules, whose runs had their own cutoff and k-meshes, with no correction.", "check_against_measurements": {"summary": "Against measurements on amorphous metals, this method's mean error, and its root-mean-square error in a change, were: density 3% high and 9% (31 cases); Young's modulus 9% low and 17% (58 cases, and 2 with no value). Over amorphous materials of all sorts, they were 1% high and 2% for 50 bond lengths, and 1% high and 13% for 53 coordination numbers. No formation energy or thermal conductivity was compared. Magnetisations were compared almost only for alloys rich in Fe, Co and Ni. The spins start parallel, so a dilute alloy can keep a moment here and really be no ferromagnet, as Co₄₅Y₅₅ did, with 0.12 T. Moduli for which DFT relaxed the atoms under strain, as here, weren't compared with measurements. In those that were, a learned potential proposed how the atoms shift, which relaxes them less fully, and so gives stiffer values. So this record's method is probably further below measured moduli, on average, than that comparison shows.", "properties": {"density": {"bar": "missed, with an error in a change of 9%, against a bar of 5.5% and 80% for predicting no change", "least_change_taken_as_resolved": "10%"}, "Young's modulus": {"bar": "unchecked", "least_change_taken_as_resolved": "22%"}}}, "atoms_in_the_cell": {"Cu": 22, "Si": 18, "W": 23, "Zr": 33}, "density_g_per_cm3": 9.265, "youngs_modulus_gpa": 126.539, "mean_coordination": 12.021, "mean_bond_length_angstrom": 2.897, "formation_energy_ev_per_atom": -0.135, "bulk_modulus_gpa": 148.956, "shear_modulus_gpa": 46.576, "failures": [], "structure_from_the_learned_potential": {"cubic_cell_side_angstrom": 11.797, "positions_angstrom": {"Cu": [[4.309, 5.04, 8.785], [8.96, 7.451, 5.946], [9.337, 6.029, 8.009], [6.776, 0.919, 1.771], [0.693, 4.742, 1.072], [5.246, 7.982, 2.426], [1.801, 2.862, 11.736], [2.294, 10.725, 1.104], [7.108, 5.304, 6.706], [6.608, 10.773, 5.515], [2.549, 5.521, 10.87], [7.39, 7.575, 7.727], [6.603, 6.194, 9.416], [4.477, 11.481, 6.881], [2.368, 0.231, 8.044], [0.265, 10.953, 9.408], [3.976, 7.149, 0.568], [0.419, 1.545, 8.234], [0.493, 4.026, 10.167], [2.614, 2.216, 3.321], [8.663, 11.535, 10.345], [9.712, 3.974, 9.603]], "Si": [[3.217, 4.08, 4.336], [8.992, 8.979, 1.814], [0.267, 11.093, 0.074], [6.634, 8.323, 5.394], [4.119, 10.548, 2.633], [2.491, 11.074, 5.85], [11.399, 11.339, 3.644], [8.635, 7.289, 9.928], [10.638, 7.491, 4.023], [0.022, 8.663, 8.884], [4.519, 10.723, 9.279], [7.891, 0.597, 3.861], [5.3, 5.38, 11.233], [10.995, 3.852, 2.772], [7.507, 10.432, 0.294], [8.961, 3.82, 7.317], [7.028, 4.65, 4.447], [1.519, 6.844, 0.987]], "W": [[6.088, 3.145, 0.522], [4.096, 3.116, 10.678], [2.698, 8.449, 2.728], [6.882, 11.747, 8.116], [8.432, 2.236, 11.406], [4.211, 9.415, 4.949], [2.514, 3.207, 8.657], [0.679, 3.799, 4.774], [1.843, 6.545, 8.579], [4.684, 1.884, 8.13], [2.04, 11.489, 3.574], [8.762, 11.757, 6.344], [2.534, 5.078, 6.552], [5.369, 3.165, 3.292], [5.662, 9.375, 7.467], [0.966, 9.234, 4.619], [10.357, 3.653, 0.319], [4.774, 6.92, 7.045], [8.028, 4.98, 11.492], [6.947, 9.527, 9.778], [2.637, 7.556, 5.729], [4.862, 3.795, 6.311], [6.33, 5.328, 1.934]], "Zr": [[1.178, 6.147, 3.638], [8.358, 3.187, 2.509], [11.649, 11.152, 6.633], [9.418, 1.359, 8.374], [1.786, 8.801, 10.973], [6.707, 10.086, 2.874], [10.431, 1.814, 4.879], [3.437, 4.559, 1.592], [2.498, 9.288, 7.788], [9.954, 6.229, 1.525], [11.665, 7.2, 6.606], [4.778, 9.93, 0.121], [6.763, 3.52, 9.164], [11.763, 9.1, 1.941], [11.177, 1.484, 10.648], [2.23, 2.019, 6.021], [4.433, 7.723, 9.699], [2.602, 0.476, 10.575], [3.994, 1.244, 1.37], [6.034, 0.767, 10.714], [7.858, 7.07, 3.458], [4.752, 6.258, 4.316], [11.681, 4.092, 7.55], [9.263, 9.528, 8.02], [4.84, 0.693, 4.476], [6.948, 7.65, 0.308], [9.388, 9.856, 4.544], [10.05, 9.363, 11.07], [9.537, 0.025, 1.557], [0.496, 1.54, 1.895], [9.809, 4.964, 4.961], [7.201, 2.356, 5.956], [11.271, 6.402, 10.442]]}}, "structure_relaxed_by_dft": {"cubic_cell_side_angstrom": 11.789, "positions_angstrom": {"Cu": [[4.394, 5.01, 8.741], [9.021, 7.501, 5.957], [9.336, 5.996, 8.002], [6.761, 0.921, 1.748], [0.707, 4.752, 1.142], [5.205, 7.982, 2.393], [1.802, 2.869, 11.776], [2.254, 10.729, 1.123], [7.017, 5.227, 6.823], [6.616, 10.851, 5.494], [2.618, 5.484, 10.818], [7.413, 7.557, 7.687], [6.646, 6.13, 9.38], [4.496, 11.499, 6.845], [2.408, 0.252, 8.037], [0.243, 10.932, 9.394], [3.967, 7.179, 0.517], [0.455, 1.553, 8.228], [0.517, 4.077, 10.206], [2.59, 2.24, 3.284], [8.694, 11.528, 10.374], [9.715, 3.921, 9.624]], "Si": [[3.159, 4.118, 4.313], [8.932, 8.99, 1.79], [0.206, 11.062, 0.086], [6.646, 8.338, 5.364], [4.076, 10.541, 2.587], [2.475, 11.031, 5.874], [11.38, 11.325, 3.665], [8.622, 7.281, 9.889], [10.646, 7.469, 4.018], [0.048, 8.621, 8.888], [4.565, 10.806, 9.2], [7.857, 0.593, 3.858], [5.261, 5.354, 11.174], [10.957, 3.755, 2.814], [7.516, 10.381, 0.294], [8.97, 3.786, 7.33], [6.971, 4.697, 4.491], [1.542, 6.841, 0.983]], "W": [[6.064, 3.159, 0.509], [4.053, 3.052, 10.646], [2.684, 8.448, 2.713], [6.89, 11.776, 8.112], [8.423, 2.223, 11.453], [4.229, 9.442, 4.943], [2.485, 3.287, 8.617], [0.633, 3.849, 4.803], [1.839, 6.549, 8.595], [4.684, 1.929, 8.117], [2.043, 11.51, 3.616], [8.819, 11.749, 6.325], [2.551, 5.085, 6.578], [5.345, 3.209, 3.302], [5.737, 9.405, 7.449], [0.922, 9.199, 4.591], [10.395, 3.612, 0.364], [4.801, 6.972, 6.986], [7.994, 4.929, 11.511], [6.994, 9.494, 9.748], [2.637, 7.626, 5.726], [4.842, 3.795, 6.257], [6.296, 5.388, 1.948]], "Zr": [[1.2, 6.133, 3.637], [8.294, 3.165, 2.534], [11.666, 11.115, 6.625], [9.435, 1.329, 8.393], [1.777, 8.803, 10.997], [6.656, 10.066, 2.872], [10.428, 1.853, 4.911], [3.475, 4.595, 1.563], [2.554, 9.315, 7.886], [9.902, 6.144, 1.562], [11.739, 7.13, 6.585], [4.77, 9.944, 0.052], [6.786, 3.445, 9.182], [11.688, 9.067, 1.936], [11.199, 1.494, 10.629], [2.248, 1.995, 6.006], [4.476, 7.699, 9.62], [2.616, 0.425, 10.577], [4.005, 1.261, 1.334], [6.051, 0.74, 10.726], [7.883, 7.074, 3.447], [4.693, 6.308, 4.279], [11.699, 4.121, 7.57], [9.296, 9.57, 8.048], [4.786, 0.726, 4.441], [6.93, 7.618, 0.267], [9.323, 9.814, 4.506], [10.032, 9.289, 11.072], [9.512, 0.003, 1.584], [0.473, 1.481, 1.869], [9.779, 4.965, 4.98], [7.185, 2.347, 5.95], [11.184, 6.404, 10.498]]}}, "run_times": ["tight r²SCAN relaxation in our DFT code, 6 runs (96 to 104 atoms): 37 to 93 s each on 16 vCPUs (AMD EPYC, Intel Xeon).", "r²SCAN relaxations in our DFT code at a strain of each sign, 26 runs (96 to 104 atoms): 62 to 299 s each on 16 vCPUs (AMD EPYC, Intel Xeon)."]}